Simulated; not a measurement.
{"step": "Al(CH3)3* → Al(CH3)2* + CH3*", "covered_by": "CH3*, 5 in the cell, or 5.3 a nm²", "face": "NiAl(110)", "about": "Part of a network of reactions for the thermal atomic layer deposition of NiAl on itself. The slab was cut from the crystal at rev-vdW-DF2's lattice (a = 2.881 Å), and is 6.2 Å thick, with its lowest 50% of atoms held and Al and Ni outermost. In rev-vdW-DF2 it had the lowest surface energy of 8 endings of 5 low-index faces that aren't polar, each in its smallest cell, at chemical potentials midway between those of the film's equilibria with its two neighbouring solids. In rev-vdW-DF2's tests of this slab with Cl, CO and an adatom, a finer k-mesh than the energies' moved an energy of adsorption by up to 0.02 eV (1.2%), a wider cell (where the site was the same) by 0.01 eV (1.1%), and more held layers by 0.04 eV (2.9%), where the percentages are of those energies' mean size.", "method": "Plane-wave PAW DFT in our DFT code. rev-vdW-DF2 made the structures and vibrations, from starts that learned potentials proposed, and r²SCAN+rVV10, optB88-vdW and RPBE are single points on those structures. optB88-vdW is close kin to rev-vdW-DF2, so their agreement shows little. RPBE has no dispersion, so it binds large fragments too weakly, to the slab and to each other. A star marks what is adsorbed. Energies are electronic, with no zero-point energy unless they say so. PET-MAD ran with D3 dispersion. The slab is Al32Ni32, with its lowest 32 atoms held, in a cell of 0.94 nm² by 25 Å, with a dipole correction. Its k-mesh is 2×2 shifted for structures and 3×3 for energies, which are extrapolated from a Gaussian smearing of 0.2 eV. Each energy had a search for lower electronic states. rev-vdW-DF2's also tested for a magnet, and the other methods have spin only where it found one. In a bond or a structure the slab's atoms are marked (s) and the layer's (l), and z is from the slab's highest atom under the layer alone. Atoms count as bonded within 1.22 times the sum of their covalent radii plus 0.1 Å, and hollows of different stacking aren't told apart. Wavenumbers are with the slab held still, so by the reduced mass the stretch of a bond to one of its atoms is too low, by up to about half where that atom is much the lighter. The layer is held still too, so the stretch of a heavy atom's bond to one of its light atoms can be several times too low. The layer's copies are spectators, and whatever the equation names is added to them. Every structure has that same count, which stay whole on the slab but are arranged anew, and its energy is taken against the layer alone, as its own search arranged it, which needn't be the lowest way. What is added can squeeze the spectators into the rest of a small cell, which can cost more than on a wide face at this coverage. Only a metal atom that is added, bare or in a complex, may bond to spectators, and not if one of its ligands is their like. Any other bond to one counts as another species, and so as another step. Whether such a layer would form, or last at a process's temperature, isn't tested here. Each reactant and product is at its lowest found, in a cell of its own with the whole layer. But Al(CH3)3* was sought by landing the free molecule, so a lower form may lie behind a barrier. A path may pass through such a form, and the values still count from the given one.", "the_layer_alone_in_rev-vdW-DF2": {"copies_by_their_bonds": {"C to 1 Al and 2 Ni": 2, "C to 1 Al": 2, "C to 1 Al and 1 Ni": 1}}, "search": "The learned potential PET-MAD began 18 scans and 40 guesses with the bonds half made, tried tops in 80 further arrangements of the spectators, and refined the lowest. DFT tried 3 of its lowest paths, and a lower one may exist. Moves between sites, of the spectators too, are taken to be faster than the step.", "known_errors": ["Against 15 barriers of small molecules on Ru, Rh, Ir and NiAl, derived from measurements (three are those of functionals that match molecular beams, one of them RPBE), the mean absolute error was 0.41 eV (46% of the mean size) in rev-vdW-DF2, 0.50 (55%) in r²SCAN+rVV10, 0.35 (39%) in optB88-vdW and 0.16 (18%) in RPBE. On average rev-vdW-DF2 put the 7 from the gas 0.56 eV (77%) too low, the 5 splittings on the surface 0.29 eV (31%) too low and the 3 recombinations 0.28 eV (22%) too high. In rev-vdW-DF2, 29 differences between them of over 0.2 eV (0.87 on average) were 58% off, and 86% had the right sign. So rev-vdW-DF2 missed our pass mark (0.2 eV and 25%, with differences under 50% off and 85% right in sign). RPBE met it. Trends between faces are barely tested. No measured case had a halogen, a precursor or a large ligand, or was on Mo or a silicide.", "In all 26 whole reactions that were checked against tabulated enthalpies (of metal halides, carbonyls and RuO₄), all four methods put the way from the gaseous precursor to the film too far uphill, by a mean 1.6 to 1.9 eV a molecule (47% to 57% of the mean size). Their spread doesn't show this error, and how it's shared among the steps is unknown.", "That check is of clean faces. Among spectators only two values were checked, water's binding among O on Ru and CO's barrier to burning among O on Rh (with 0.44 of a layer, against the measured 0.5), and the mean absolute error was 0.18 eV (20% of the mean size) in rev-vdW-DF2, 0.33 (37%) in r²SCAN+rVV10, 0.18 (21%) in optB88-vdW and 0.27 (30%) in RPBE. These are too few for a pass.", "A lower arrangement may exist. A fragment that is no step's reactant has seldom had such a start.", "Of 161 random states and tops on covered faces, a search twice as long from another seed found one lower by over 0.1 eV for 29 (18%), by 1.12 eV at most, and only a higher one for 25. It found one for 1 of the 2 that had none.", "In 14 random cases with no spin in the narrower cells, VASP's r²SCAN+rVV10 gave the saddles' heights over their two ends within 0.008 eV of this program's on average (1.0% of their mean size), and 0.04 eV at worst."], "outcome": "The top is a saddle that was converged on DFT's forces, with a negative curvature along its mode. DFT relaxations from its two sides gave the structures before and after it. Those could stop at 0.05 eV/Å, so either may be a shelf and no true minimum.", "top_above_the_reactants_eV": {"covered": {"rev-vdW-DF2": 0.16, "r²SCAN+rVV10": 0.15, "optB88-vdW": 0.18, "RPBE": 0.15, "range": "0.03 eV, 19% of their mean size (0.03 eV without RPBE)"}, "clean": {"rev-vdW-DF2": 0.13, "r²SCAN+rVV10": 0.06, "optB88-vdW": 0.21, "RPBE": 0.19}}, "top_above_the_free_molecule_eV": {"covered": {"rev-vdW-DF2": -0.78, "r²SCAN+rVV10": -0.98, "optB88-vdW": -0.83, "RPBE": 0.61, "range": "1.59 eV, 199% of their mean size (0.20 eV without RPBE)", "signs": "differ, but only by RPBE's"}, "clean": {"rev-vdW-DF2": -0.78, "r²SCAN+rVV10": -1.02, "optB88-vdW": -0.73, "RPBE": 0.24}}, "top_above_the_products_eV": {"covered": {"rev-vdW-DF2": 0.41, "r²SCAN+rVV10": 0.51, "optB88-vdW": 0.33, "RPBE": 0.44, "range": "0.18 eV, 43% of their mean size (0.18 eV without RPBE)"}, "clean": {"rev-vdW-DF2": 0.24, "r²SCAN+rVV10": 0.33, "optB88-vdW": 0.2, "RPBE": 0.27}}, "reaction_energy_eV": {"covered": {"rev-vdW-DF2": -0.25, "r²SCAN+rVV10": -0.36, "optB88-vdW": -0.16, "RPBE": -0.29, "range": "0.20 eV, 75% of their mean size (0.20 eV without RPBE)", "signs": "agree"}, "clean": {"rev-vdW-DF2": -0.11, "r²SCAN+rVV10": -0.26, "optB88-vdW": 0.0, "RPBE": -0.08}}, "rise_of_the_top_from_the_clean_face_eV": {"rev-vdW-DF2": 0.01, "r²SCAN+rVV10": 0.04, "optB88-vdW": -0.11, "RPBE": 0.37, "range": "0.48 eV, 362% of their mean size (0.15 eV without RPBE)", "signs": "differ"}, "entrance": "PET-MAD pressed the molecule through the layer onto the slab and lifted it off in several ways, and DFT relaxed only the highest point of the lowest one or two, with the height of its centre held and springs that keep its bonds from stretching far, which can raise it. A point whose layer then moved by over 0.8 Å is passed over, so the easiest way in may be lower. It lay 3.4 Å from the slab, and at -0.12 eV against the free molecule in rev-vdW-DF2. So no clear barrier over the gas was seen, but the potential may hide one further in. The layer moved by up to 0.5 Å in that relaxation, so a point further in may lie higher.", "rates": {"about": "By transition-state theory, at kT/h over the highest in free energy of the top and the two sides, with no tunnelling, diffusion or count of equivalent paths. Where two fragments meet, a constant is per site, and is to be multiplied by both coverages. The adsorbate's atoms vibrate harmonically on a rigid slab, with imaginary modes and those under 50 cm⁻¹ raised to that, which understates the entropy of what is loosely bound. They leave out the layer's own vibrations and the entropy of its arrangements.", "°C": [200, 300, 400], "forward": {"rev-vdW-DF2_zero_point_change_to_the_top_eV": -0.01, "rev-vdW-DF2_prefactor_over_the_top_at_300_°C_per_s": "1.7e+12", "log10_rate_constant_per_s": {"rev-vdW-DF2": [10.6, 10.9, 11.1], "r²SCAN+rVV10": [10.7, 11.0, 11.2], "optB88-vdW": [10.4, 10.8, 11.0], "RPBE": [10.8, 11.0, 11.2], "range": [0.4, 0.2, 0.2], "range_without_RPBE": [0.3, 0.2, 0.2]}}, "backward": {"rev-vdW-DF2_zero_point_change_to_the_top_eV": 0.03, "rev-vdW-DF2_prefactor_over_the_top_at_300_°C_per_s": "1.6e+12", "log10_rate_constant_per_s": {"rev-vdW-DF2": [7.6, 8.4, 9.0], "r²SCAN+rVV10": [6.5, 7.5, 8.2], "optB88-vdW": [8.3, 9.0, 9.5], "RPBE": [7.3, 8.1, 8.7], "range": [1.8, 1.5, 1.3], "range_without_RPBE": [1.8, 1.5, 1.3]}}, "from_the_gas": {"about": "Of an ideal gas that is trapped at every collision, and then either leaves or takes this step, on 15 sites a nm². It assumes a free way to where the path begins, which may be a ready hole in the layer, so the real chance may be orders of magnitude lower.", "collisions_per_site_and_s_at_10_Pa": [9500.0, 8600.0, 8000.0], "log10_chance_per_collision_if_the_way_in_is_free": {"rev-vdW-DF2": [0.0, -0.2, -0.6], "r²SCAN+rVV10": [0.0, 0.0, 0.0], "optB88-vdW": [0.0, -0.1, -0.3], "RPBE": [-13.1, -11.8, -10.8], "range": [13.1, 11.8, 10.8], "range_without_RPBE": [0.0, 0.2, 0.6]}}}, "in_rev-vdW-DF2": {"apart": {"Al(CH3)3*": "Al to 1 Al and 1 Ni; C to 1 Al", "Al(CH3)2*": "Al to 2 Al and 2 Ni", "CH3*": "C to 1 Al and 2 Ni"}, "along_the_path": {"before": {"eV_against_the_top_on_the_structures_mesh": -0.11, "parting_Al1–C6_Å": 2.01, "bonded": "Al to 1 Al and 1 Ni"}, "top": {"eV_against_the_top_on_the_structures_mesh": 0.0, "parting_Al1–C6_Å": 2.2, "bonded": "Al to 1 Al and 1 Ni; C to 1 Al"}, "after": {"eV_against_the_top_on_the_structures_mesh": -0.11, "parting_Al1–C6_Å": 3.09, "bonded": "Al to 2 Al and 1 Ni; C to 1 Al"}}, "at_the_top": {"bonds_to_the_slab_Å": {"Al1–Ni(s)": [2.45], "Al1–Al(s)": [2.9], "C6–Al(s)": [2.32]}, "own_bonds_Å": {"Al1–C2": 2.0, "Al1–C6": 2.2, "Al1–C10": 2.02}, "bader_charge_e": -0.12, "bader_charges_e": {"Al1": 2.15, "C2": -0.67, "C6": -0.82, "C10": -0.67}, "work_function_eV": {"the_layer_alone": 4.12, "with_it": 4.35}, "wavenumbers_cm-1": "52 74 102 121 135 151 156 173 184 221 253 269 351 471 544 562 575 589 639 653 696 1162 1164 1178 1384 1392 1395 1398 1403 1408 2898 2904 2908 2955 2965 2977 2979 3013 3015", "to_the_nearest_spectators_Å": ["H3–H(l) 1.95", "H3–H(l) 2.06", "H7–H(l) 2.19"], "structure_Å": "Al1 0.00 0.00 1.97; C2 0.76 1.36 3.22; H3 0.35 2.38 3.23; H4 0.61 0.95 4.23; H5 1.85 1.45 3.07; C6 -2.17 0.20 2.29; H7 -2.52 -0.79 2.64; H8 -3.06 0.79 2.05; H9 -1.77 0.74 3.17; C10 0.54 -1.72 2.87; H11 1.52 -1.50 3.34; H12 -0.16 -1.94 3.70; H13 0.66 -2.65 2.30; Al(s) -2.09 0.29 -0.02; Ni(s) 0.35 0.28 -0.44; H(l) -0.90 2.99 1.87; H(l) 1.38 3.89 2.30; H(l) -4.28 -1.83 1.86"}}, "notes": ["In RPBE the reactant lies above the free molecule at this structure, so barriers and rates from that state mean little there."], "doubts": ["Some of these results are doubtful; see the notes after them."], "notes_on_the_results": {"doubts": ["On a rigid slab the saddle has no imaginary mode, so its lowest one is left out of the rates."]}, "run_times": ["a search for a fragment's layers with the learned potential PET-MAD (128 atoms): 3,520 s on 16 vCPUs (AMD EPYC).", "anneals by molecular dynamics, and relaxations with a learned potential, and not DFT (84 atoms): 90 s on one shared H100.", "relaxations with a learned potential, and not DFT (84 atoms): 2 s on one shared H100.", "rev-vdW-DF2 relaxation of a slab in our DFT code, 5 runs (84 atoms): 40 to 129 s each on 16 vCPUs (AMD EPYC, Intel Xeon).", "rev-vdW-DF2 single point on a slab in our DFT code, with a search for lower electronic states, 4 runs (84 to 97 atoms): 19 to 1,041 s each on 16 vCPUs (AMD EPYC, Intel Xeon).", "a search for a fragment's poses with the learned potential PET-MAD (77 atoms): 284 s on 16 vCPUs (AMD EPYC).", "a search for a step's saddles with the learned potential PET-MAD, 2 runs (77 to 97 atoms): 509 to 1,777 s each on 16 vCPUs (AMD EPYC, Intel Xeon).", "a search for a fragment's poses among spectators with the learned potential PET-MAD (97 atoms): 740 s on 16 vCPUs (AMD EPYC).", "rev-vdW-DF2 search for a saddle and its ends in our DFT code, with the learned potential PET-MAD choosing the steps (97 atoms): 1,133 s on 16 vCPUs (Intel Xeon).", "r²SCAN+rVV10 single point on a slab in our DFT code, with a search for lower electronic states, 2 runs (84 to 97 atoms): 84 to 87 s each on 16 vCPUs (AMD EPYC, Intel Xeon).", "optB88-vdW single point on a slab in our DFT code, with a search for lower electronic states, 2 runs (84 to 97 atoms): 34 to 39 s each on 16 vCPUs (AMD EPYC).", "RPBE single point on a slab in our DFT code, with a search for lower electronic states, 2 runs (84 to 97 atoms): 31 to 34 s each on 16 vCPUs (AMD EPYC).", "rev-vdW-DF2 force constants of an adsorbate by finite differences in our DFT code, 3 runs (97 atoms): 400 to 825 s each on 16 vCPUs (Intel Xeon)."]}